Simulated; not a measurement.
{"formula": "KAgSn2Cl6", "space_group": "P1", "property": "effective masses", "method": {"name": "r²SCAN+rVV10 without spin–orbit coupling or phonons, as the bare bands' conductivity masses, averaged over each edge's carriers at 300 K", "program": "The DFT code and BoltzTraP2 26.3.1", "known_error": "In our tests against HSE06 with spin–orbit coupling, r²SCAN's mean masses were 8% off for the electrons of 12 semiconductors and 13% off for the holes of nine, which were mostly too light."}, "notes": ["A carrier's mass is the harmonic mean over directions.", "The distance to the next band is the least at one k-point, among the states within 0.1 eV of the edge.", "Spin–orbit coupling on its heavy atoms can change the masses markedly.", "Coordinates of k are in the reciprocal axes of the conventional cell.", "The remaining notes are on the crystal's structure and ground state.", "r²SCAN+rVV10 puts Cu's and Ag's filled d levels too high, so such a compound's gap is typically 1 to 2 eV too narrow, and can close."], "caution": "The crystal's structure or ground state is in some doubt; see the notes after the results.", "values": {"electron_mass_mₑ": 1.1, "electron_masses_by_direction_mₑ": {"at 23° from the normal to the bc plane": 0.77, "at 13° from c": 1.2, "at 19° from b": 2.1}, "electron_density_of_states_mass_mₑ": 1.8, "effective_density_of_conduction_states_at_300_K_per_cm3": 5.9e+19, "conduction_bottom_at": "near k = (−0.46, 0.35, 0.58)", "distance_to_the_next_conduction_band_eV": 0.13, "hole_mass_mₑ": 1.4, "hole_masses_by_direction_mₑ": {"at 16° from [110]": 0.92, "at 15° from [101]": 1.2, "at 9° from [1−1−1]": 3.8}, "hole_density_of_states_mass_mₑ": 1.5, "effective_density_of_valence_states_at_300_K_per_cm3": 4.7e+19, "valence_top_at": "zone-boundary point k = (−0.5, 0.5, 0.5)", "distance_to_the_next_valence_band_eV": 0.34}, "structure": {"cell": {"a": 6.336, "b": 8.142, "c": 6.573, "alpha": 91.6, "beta": 109.6, "gamma": 117.46}, "sites": [["K", "1a", 0, 0, 0], ["Ag", "1a", 0.0768, 0.5093, 0.5968], ["Sn", "1a", 0.4852, 0.2328, 0.6686], ["Sn", "1a", 0.4738, 0.702, 0.2488], ["Cl", "1a", 0.1861, 0.786, 0.3762], ["Cl", "1a", 0.4057, 0.8831, 0.9488], ["Cl", "1a", 0.5785, 0.575, 0.7708], ["Cl", "1a", 0.5709, 0.3189, 0.3217], ["Cl", "1a", 1.0578, 0.4049, 0.9869], ["Cl", "1a", 0.9989, 0.1332, 0.4912]], "relaxed_in": "r²SCAN+rVV10", "starting_structure": "a calculated one from the Alexandria database"}, "ground_state": {"method": "r²SCAN+rVV10", "program": "dft", "energy_above_hull_meV_per_atom": 55, "magnetic_order": "none"}, "notes_on_the_results": {"notes": ["The remaining notes are on the crystal's structure and ground state.", "The crystal's relaxation moved far from the starting structure."]}, "run_times": {"this_property": ["r²SCAN+rVV10 single point with band energies, 5 runs (10 atoms, 36 k-points): from 10 s to 32 s (both of those: bands at 320 k-points) on 16 vCPUs, summing to 1.9 min.", "r²SCAN+rVV10 single point with band energies (10 atoms, 36 k-points, bands at 1 k-point): 14 s on 4 vCPUs (Intel Xeon).", "BoltzTraP2, band interpolation and Boltzmann transport (10 atoms, 4 bands, 621 irreducible k-points): 7 s on 4 vCPUs (Intel Xeon).", "Together these used 32 vCPU-minutes."]}}